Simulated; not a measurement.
{"formula": "NaBH4", "space_group": "P4_2/nmc", "property": "the elastic constants, and the bulk, shear and Young's moduli", "method": {"name": "small strains, starting from the crystal as relaxed in PBEsol", "program": "our DFT code", "run_in": "PBEsol", "as_run": ["Our DFT code strained the relaxed crystal, in PBEsol."], "by_quantity": ["elastic constant C₁₁, elastic constant C₁₂, elastic constant C₁₃, elastic constant C₃₃, elastic constant C₄₄, elastic constant C₆₆: PBEsol; in the model cell's axes, which needn't be the real crystal's"], "in_general": "The cell is strained slightly along each independent direction, its atoms are relaxed, and the elastic constants are read from the stresses, in the ground state's own method and magnetic order. The moduli are Hill's means for a dense polycrystal at 0 K. They say how a perfect crystal gives at first, and nothing of when it yields or breaks. Our DFT code, VASP or ABINIT gives the forces and stresses, and our own scripts fit the constants to them. Outside our DFT code they also relax the atoms, and they correct VASP's stress for its cutoff.", "caveats": ["At room temperature it is cubic, with its BH₄ ions oriented at random. This is the ordered tetragonal form that it takes when cold."]}, "notes": ["Our DFT code strained the relaxed crystal, in PBEsol."], "structure": {"origin_choice": 2, "cell": {"a": 4.269, "c": 5.805}, "sites": [["Na", "2a", 0.75, 0.25, 0.75], ["B", "2b", 0.75, 0.25, 0.25], ["H", "8g", 0.25, 0.5139, 0.6287]], "relaxed_in": "PBEsol", "starting_structure": "a calculated one from the Materials Project"}, "values": {"bulk_modulus_in_GPa": 22, "shear_modulus_in_GPa": 12, "Young's_modulus_in_GPa": 30}, "notes_on_the_results": {"notes": ["Elastic constants in GPa (atoms relaxed under strains of about 1%, x along a and y in the plane of a and b): C₁₁ = 42.6, C₁₂ = 8.5, C₁₃ = 11.8, C₃₃ = 45.5, C₄₄ = 9.4, C₆₆ = 9.0.", "A polycrystal, by Hill's mean: bulk modulus 21.6 GPa, shear modulus 11.7 GPa, Young's modulus 29.7 GPa, Poisson's ratio 0.27."]}, "run_times": {"this_calculation": ["Our DFT code, PBEsol relaxation in a fixed cell for the elastic constants, 2 runs (12 atoms, 245 k-points, 5 steps): 5 to 6 s each on 16 vCPUs (AMD EPYC).", "Our DFT code, PBEsol relaxation in a fixed cell for the elastic constants, 3 runs (12 atoms, 245 k-points): from 3 s (1 step) to 7 s (3 steps) on 4 vCPUs (AMD EPYC), summing to 16 s.", "Together these used 4.0 vCPU-minutes."]}}